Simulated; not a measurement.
{"formula": "Eu(ClO4)3", "space_group": "P6_3/m", "property": "refractive index and optical absorption", "method": {"name": "r²SCAN by independent particles, moved to HSE06's gap, without excitons, local fields, phonons or spin–orbit coupling", "program": "dft", "known_error": "We have no test on magnets, and in our tests on 54 other crystals with direct gaps over 1.2 eV, it missed the refractive index measured below the gap by 3% on average."}, "notes": ["Spin–orbit coupling, which is left out, splits a partly filled f shell, and may change the gap and this spectrum markedly.", "The onsets share the error of HSE06's gap. We have no test on trivalent europium, whose empty 4f level may set the gap, and in our tests on three chalcogenides of divalent europium, whose gaps start from 4f levels, HSE06 was 1 to 1.5 eV narrower than the measured gap.", "The remaining notes are on the crystal's structure and ground state.", "r²SCAN puts Eu's filled 4f levels too high, which narrows the gap of a compound of divalent Eu or closes it, and its volume can be 5% too small. It also binds trivalent Eu too weakly, by about 0.6 eV for each Eu atom beyond its usual error, in our test against measurement.", "Beside the open 4f shell of trivalent Ce, Eu or Yb, the gap in r²SCAN usually opens at the 4f levels, and was 4 to 8 times too narrow in our tests on five oxides.", "r²SCAN can choose the wrong magnetic order, or give one to a crystal that really has none."], "caution": "The crystal's structure or ground state is in some doubt; see the notes after the results.", "values": {"refractive_index_at_long_wavelengths": 1.8, "electronic_permittivity": 3.24, "refractive_index_at_589_nm": 2.52, "refractive_index_at_589_nm_by_polarisation": {"across c": 2.24, "along c": 3.1}, "birefringence_at_long_wavelengths": 0.124, "birefringence_at_589_nm": 0.992, "abbe_number": null, "onset_of_direct_absorption_at_1_per_μm_eV": 2.09, "onset_above_band_gap_eV": 0.0, "onset_of_direct_absorption_at_10_per_μm_eV": 2.16, "direct_absorption_at_589_nm_per_μm": 3.9, "efficiency_of_an_ideal_solar_cell_0.5_μm_thick_by_direct_absorption_percent": 19.4}, "structure": {"cell": {"a": 9.317, "c": 5.79}, "sites": [["Eu", "2c", "1/3", "2/3", 0.25], ["Cl", "6h", 0.3876, 0.0945, 0.25], ["O", "6h", 0.0241, 0.4696, 0.25], ["O", "6h", 0.2134, 0.0176, 0.25], ["O", "12i", 0.2007, 0.7451, 0.5476]], "relaxed_in": "r²SCAN", "starting_structure": "a measured one from the Crystallography Open Database"}, "ground_state": {"method": "r²SCAN", "program": "dft", "energy_above_hull_meV_per_atom": 124, "magnetic_order": "ferromagnetic", "kind_of_order_is_decided_in_this_method": false}, "notes_on_the_results": {"notes": ["Every transition is moved up by 1.93 eV, which makes the least direct gap 2.09 eV, as in HSE06. That is also its band gap.", "The transition across r²SCAN's least direct gap, at M, is forbidden or nearly so: its Kane energy 2|p|²/m is under 0.01 eV. No transition at that point up to 3.0 eV higher has a mean Kane energy of 1 eV. But absorption is strong just above that gap, so the transition across the least direct gap doesn't describe the edge.", "The polarisations' onsets lie close together: their spread, from where one reaches 1 per μm to where all do, is 0.06 eV.", "Up to 9 eV, the mean ε₂, smoothed, has peaks of 3.9 at 2.3 eV and 0.16 at 4.5 eV.", "Light of 589 nm lies above the direct gap, so the index there is the real part of a complex one, which we haven't tested and which can change fast with the wavelength. The mean index doesn't rise from 656 nm to 486, where it is 2.08 and 1.34, so it has no Abbe number.", "The mean indices, the absorption, its onsets and the efficiency are from n and k averaged over the three principal polarisations, whose permittivities are the eigenvalues of the complex tensor. The electronic permittivity is the mean of those eigenvalues in the static limit, and so needn't be the mean index squared. At 589 nm the three polarisations have indices of 2.11, 2.35 and 3.10, and coefficients 4πk/λ of 0.33, 0.23 and 11 per μm. The calculated state has less symmetry than the space group, so the principal polarisations aren't those that the space group singles out, and this spectrum is that of one domain. A figure across c is from ε averaged over that plane. Where the polarisations differ much, a real film or powder can be far from their mean, depending on its grains' size and orientation.", "Sunlight (AM1.5G) offers 12.7 mA/cm² above the band gap of 2.09 eV, of which a film 500 nm thick on a mirror, with no reflection at its front, absorbs 11.8. With only the radiative loss of a perfect absorber with that gap, a film's efficiency would be 19.4%. That is as uncertain as the absorption near the edge.", "The shift exceeds the gap that it corrects, so the strength of the absorption near the edge is uncertain. Where that absorption is strong, the index is uncertain too, even at long wavelengths. In a magnet one shift for all transitions is crude, and those within an ion's own shell, which colour many such crystals, are missing. Its magnetic order, with its orbitals, has less symmetry than the given structure, and so adds to any difference between polarisations. Domains, or warmth, would average that part out. Local fields, which are strong in a molecule or a molecular ion, would lower the index most along its bonds, and can halve the birefringence. r²SCAN misplaces the f levels of Eu, so the transitions from or to them are unreliable.", "The order of its orbitals, or a slight distortion, splits polarisations that the given structure makes alike, so the spread of the onsets is unsure, and the birefringence may owe something to that order.", "The remaining notes are on the crystal's structure and ground state.", "Learned potentials relaxed some other structures of this formula and put them higher, and DFT didn't calculate them, so one may still be lower.", "Its Eu has a moment of about 6 μB, which marks it as trivalent, or nearly so. The real trivalent ion has no moment in its ground state, since its orbital moment, which is left out here, cancels its spin. r²SCAN also puts its one empty majority-spin 4f level at or just above the Fermi level, which closes any real gap or makes it far too narrow.", "The magnetic order is undecided, since the lowest states are too close to rank with confidence.", "A distortion to a lower symmetry shifts atoms by up to 0.02 Å, which is averaged out in the structure that is given."]}, "run_times": {"this_property": ["HSE06 single point with band energies (32 atoms, 24 k-points, bands at 7 k-points, spin-polarised): 2.4 min on 16 vCPUs (AMD EPYC).", "r²SCAN single point with independent-particle optics, 2 runs (32 atoms, 96 k-points, spin-polarised): 2.1 min (1 k-point for the optics, 61 empty bands) and 17 min (118 empty bands) on 16 vCPUs (AMD EPYC).", "Together these used 5.7 vCPU-hours."]}}